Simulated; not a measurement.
{"formula": "K2NaTlF6", "space_group": "Fm-3m", "property": "infrared spectrum", "method": {"name": "r²SCAN, from the harmonic vibrations at Γ and the Born charges", "program": "dft", "known_error": "In our tests of r²SCAN on 200 measured infrared and Raman lines of 41 crystals, half of the frequencies were within 1.6% and nine in ten within 7%, soft ones worst, but no intensity was compared with a measurement."}, "notes": ["By symmetry, the optical modes are A1g + Eg + 2T2g, seen in Raman spectra alone; 4T1u, seen in infrared spectra alone; and T1g + T2u, seen in neither.", "Only a few kinds of bond are examined in naming a mode's motion, so it may also stretch others.", "The lines are at their harmonic, transverse frequencies, and a negative one is imaginary. Stability away from Γ wasn't calculated. Intensities are areas, averaged over directions and for a mole of the formula as it's written. A relative one has the largest as 100, and is null where symmetry forbids the line. Only the main shares of the kinetic energy are given.", "The values leave out spin–orbit coupling.", "The remaining notes are on the crystal's structure and ground state.", "A real form can lie above another if it is made at high pressure or temperature. DFT can also misrank two forms, as r²SCAN puts rutile above anatase, and hcp Co above bcc.", "The gap of a halide in r²SCAN is typically 25 to 35% too narrow, by our tests."], "caution": "Some of these results are doubtful; see the notes after them.", "values": {"infrared_active_lines": 4, "strongest_line_cm-1": null, "as_calculated_for_the_unstable_structure": {"strongest_line_cm-1": 456, "its_intensity_km_per_mol": 759, "total_intensity_km_per_mol": 1596, "highest_polar_longitudinal_frequency_cm-1": 503, "lines": [{"frequency_cm-1": -91, "symmetry": "T1g", "relative_intensity": null, "raman_active": false, "kinetic_energy": "F 100%", "motion": "turns TlF₆ groups"}, {"frequency_cm-1": 38, "symmetry": "T1u", "relative_intensity": 72, "raman_active": false, "kinetic_energy": "K 70%, F 27%"}, {"frequency_cm-1": 49, "symmetry": "T2g", "relative_intensity": null, "raman_active": true, "kinetic_energy": "K 87%"}, {"frequency_cm-1": 66, "symmetry": "T2u", "relative_intensity": null, "raman_active": false, "kinetic_energy": "F 100%", "motion": "bends TlF₆ groups"}, {"frequency_cm-1": 140, "symmetry": "T1u", "relative_intensity": 33, "raman_active": false, "kinetic_energy": "F 56%, Tl 32%", "motion": "bends TlF₆ groups"}, {"frequency_cm-1": 185, "symmetry": "T2g", "relative_intensity": null, "raman_active": true, "kinetic_energy": "F 87%", "motion": "bends TlF₆ groups"}, {"frequency_cm-1": 252, "symmetry": "T1u", "relative_intensity": 6, "raman_active": false, "kinetic_energy": "Na 89%"}, {"frequency_cm-1": 370, "symmetry": "Eg", "relative_intensity": null, "raman_active": true, "kinetic_energy": "F 100%", "motion": "stretches Tl–F antisymmetrically"}, {"frequency_cm-1": 456, "symmetry": "T1u", "relative_intensity": 100, "raman_active": false, "kinetic_energy": "F 88%", "motion": "stretches Tl–F antisymmetrically"}, {"frequency_cm-1": 511, "symmetry": "A1g", "relative_intensity": null, "raman_active": true, "kinetic_energy": "F 100%", "motion": "stretches Tl–F symmetrically"}]}}, "structure": {"cell": {"a": 8.694}, "sites": [["K", "8c", 0.25, 0.25, 0.25], ["Na", "4a", 0, 0, 0], ["Tl", "4b", 0.5, 0.5, 0.5], ["F", "24e", 0.2525, 0, 0]], "relaxed_in": "r²SCAN", "starting_structure": "a calculated one from the Materials Project"}, "ground_state": {"method": "r²SCAN", "program": "dft", "energy_above_hull_meV_per_atom": 21, "magnetic_order": "none"}, "notes_on_the_results": {"notes": ["No line or strength counts as a value, since the structure is unstable.", "The Born charges, as means over directions and each element's atoms, are 1.17 for K, 1.16 for Na, 2.86 for Tl and −1.06 for F. A line's dipole needn't follow from the mean Born charges, since their principal values run from −1.45 to −0.86 for F. A flat surface's strongest phonon polariton, at which the permittivity is −1, lies at 487 cm⁻¹.", "An imaginary frequency means that in r²SCAN the crystal would distort along that vibration. Moving the atoms along the vibration at 91i cm⁻¹ would lower the space group to I4/m, R-3 or C2/m, or further, depending on how its components are combined.", "The polar mode at 38 cm⁻¹ is so soft that a small error in the forces would move it far.", "The remaining notes are on the crystal's structure and ground state.", "Another structure of this formula, one from Alexandria in space group P2_1/c, lies 21 meV per atom below the crystal."]}, "run_times": {"this_property": ["r²SCAN DFPT Γ-point phonons, permittivity and Born charges with their ground state (10 atoms, 4×4×4 k-mesh, further k-points of its own for the field's response): 38 s on 4 vCPUs (AMD EPYC)."]}}